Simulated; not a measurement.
{"formula": "Ba3SbO6", "space_group": "R-3", "property": "magnetocrystalline anisotropy and orbital moments", "method": {"name": "r²SCAN with spin–orbit coupling, by second variation with a local stand-in for r²SCAN's exchange–correlation kernel in the spins' response", "program": "dft", "known_error": "On 20 ferromagnetic metals in our tests, given their measured structures and orders, it had the measured easy direction for 15 and the anisotropy constant within a factor of two for 10, but another order can reverse its sign."}, "notes": ["These values belong to the calculated collinear order, which may well not be the real one, and another order would have others.", "The finest k-mesh has 1,728 points, with 104 empty bands and a smearing of 0.1 eV.", "The remaining notes are on the crystal's structure and ground state.", "r²SCAN can give a metal moments that are too large, or that the real one lacks, and can choose the wrong order."], "caution": "The crystal's structure or ground state is in some doubt; see the notes after the results.", "values": {"anisotropy_constant_MJ_per_m3": null}, "structure": {"cell": {"a": 6.397, "c": 14.842}, "sites": [["Ba", "3a", 0, 0, 0], ["Ba", "6c", 0, 0, 0.2596], ["Sb", "3b", 0, 0, 0.5], ["O", "18f", 0.053, 0.276, 0.5779]], "relaxed_in": "r²SCAN", "starting_structure": "a calculated one from the Alexandria database"}, "ground_state": {"method": "r²SCAN", "program": "dft", "energy_above_hull_meV_per_atom": 78, "magnetic_order": "ferromagnetic", "kind_of_order_is_decided_in_this_method": false}, "notes_on_the_results": {"notes": ["None of the figures below is given as a value, since it is an oxide or a halide that comes out as a metal, which is often false and then spoils the anisotropy.", "Spin–orbit coupling is added to the collinear state by second variation. In r²SCAN the spin moments within atomic spheres are O 0.16 μB. The net spin moment gives μ₀M = 0.07 T.", "The easy axis comes out as c. Spins at right angles to it, along a, cost 0.059 meV per magnetic atom more, so K = 0.323 MJ/m³, to within about 0.012 from the k-points and their smearing.", "Orbital moments within atomic spheres are all under 0.002 μB.", "The remaining notes are on the crystal's structure and ground state.", "Another structure of this formula, one from Alexandria in space group P2_1/c, lies 6 meV per atom below the crystal.", "The magnetic order is undecided, since a rougher run with opposed spins, which are slight within the atomic spheres, ended near or below parallel spins and wasn't followed up.", "The crystal's carriers and moments are those of holes in its anions' p bands. A functional without exact exchange spreads such holes too far, and so can a hybrid on the same symmetric structure. A real crystal would probably trap them, on single anions or in bonds between two, and not be a magnetic metal."]}, "run_times": {"this_property": ["r²SCAN single point with force-theorem magnetic anisotropy, 2 runs (10 atoms, 6×6×6 k-mesh, spin-polarised): 37 s and 78 s (12×12×12 k-mesh for the non-self-consistent bands) on 16 vCPUs (Intel Xeon).", "pymatgen, Ewald sums of magnetic dipoles: 1 s on 4 vCPUs (AMD EPYC).", "Together these used 31 vCPU-minutes."]}}